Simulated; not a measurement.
{"property": "capture of carriers at a defect's level", "host": "4H-SiC", "formula": "SiC", "space_group": "P6_3mc", "defect": "S on a site of C next to a vacancy of C", "symbol": "S_C–v_C", "level": "(+1/0)", "lies_on": "the hexagonal site of C and the hexagonal site of C", "series": ["Capture at the levels of S_C–v_C in 4H-SiC", "Capture at the (+1/0) level of S_C in 4H-SiC, alone and with a neighbouring defect", "Capture at the (+1/0) level of v_C in 4H-SiC, alone and with a neighbouring defect"], "method": "Every value is calculated by DFT, and not measured, in our plane-wave PAW DFT code. Each is under its method's name: the screened hybrid HSE06; DD-r²SCAN, which is r²SCAN with a share of 1/ε∞ = 0.151 of unscreened exact exchange; the middle-range hybrid HISS; or plain r²SCAN, whose gap is too narrow. The cell has 160 sites, on r²SCAN's lattice, with a shifted 2×2×2 k-mesh and smooth cutoffs centred on 390 eV (HSE06, DD-r²SCAN, HISS and r²SCAN). Each charge's start came from a search of many sites, shapes and spins in r²SCAN and HSE06, on an earlier build. HSE06 relaxed those starts. To find two states that a downhill path joins, one charge's structure is then given the other charge and relaxed. Each method relaxed both states at those spins, and followed each along the line through the minima, with closed shells kept unpolarised. Lower electronic states were searched for at both minima's structures, and not at the other points. The points take a looser SCF tolerance than the default, which moved a test's energy by under 0.2 meV. Where the carrier leaves its orbital on the defect, the difference of the two curves is extended as a straight line. Levels have Kumagai and Oba's correction (Phys. Rev. B 89, 195205), and count from that method's own band edges. The ions beyond the cell are added, as a second vibration that a point charge displaces, to the relaxation energies, Huang–Rhys factors, light, barriers and cross-sections. Cross-sections follow Alkauskas, Yan and Van de Walle (Phys. Rev. B 90, 075202), on each method's anharmonic curves. All take HSE06's electron–phonon coupling with the bands within 26 meV of the edge, uncorrected for the cell's charge, and a point charge's Sommerfeld factor at HSE06's harmonic mean mass. That analysis is by our own code. There is no spin–orbit coupling, dispersion term, vibrational entropy or narrowing of the gap by vibrations.", "lab_check": {"result": "This kind missed most of the marks that were set before it was compared with measurements. Only its levels passed. The figures are HSE06's, mostly for Si, Ge and GaN, and no gate oxide or silicon nitride was checked.", "levels": "Passed in HSE06 and DD-r²SCAN, and missed in the other two. 55 of 57 were found, and missed by 0.13 eV on average (10% of the gap), and by up to 0.67. DD-r²SCAN's missed by 0.13, HISS's by 0.18 and r²SCAN's by 0.28. Differences within a host missed by 0.14 eV, which is 90% of their mean size, though those over 0.2 eV had the right sign in 93% of pairs. The only three in oxides (Ga₂O₃ and ZnO) were all about 0.4 eV too shallow (34 to 71% of their depth). HSE06's gaps of GaN and AlN are 8% too narrow, and the other hybrids' 5 to 16% too wide. Oxides' gaps may be further off.", "relaxation_energies": "Missed. 20 were too large by 0.17 eV on average (53% of the measured mean), as an offset and not a factor, and the other hybrids' were larger still. In GaN about 0.07 eV of that comes from how the measured ones are defined. Changes within a host were good to 28%, and those over 0.1 eV had the right sign in 96% of pairs. Ten phonon energies were 37% too low, largely as they leave out the ions beyond the cell.", "light": "Missed. All 16 energies were too low, by 0.45 eV on average (17%; DD-r²SCAN's missed by 12% and HISS's by 11%) and by up to 1.3 in ZnO, though changes over 0.2 eV within a host all had the right sign. Ten widths in GaN were within 11% on average, but their order was unreliable.", "cross_sections": "Missed badly. 30 of 44 got a value. The 16 that release under three times their relaxation energy were off by a median factor of 10, and by up to 10⁵. The other 14 were off by a median factor of about 6,000, and by up to 10¹⁰ or more, nearly all too low, as were all 7 at attractive centres.", "barriers": "Missed. The cross-sections' own had a value for only 11, which missed by 0.02 eV on average, or as much as their size. Of the 16 classical barriers on the curves, 8 were under 0.1 eV, and the rest were 0.12 to 2.3 eV. So a high barrier or a small cross-section here doesn't show that the real capture is slow."}, "known_error": "A random sample, of 69 levels of 25 defects, was repeated in HSE06 in a cell about twice as large, at one k-point. In gaps over 2 eV the levels moved by 0.3% of the gap on average, the relaxation energies by 1.5% of their mean and the barriers by 5% of theirs. In narrower gaps those were 1.3%, 7% and 27%, the last mostly in a few cases. Cross-sections typically moved under twofold, but at worst by over 10⁵ (in Ge). By the later, fuller set of those repeats, about one in nine distances between the minima, and one in seven Huang–Rhys factors, moved by 10% or more. Searching 26 crossings in all coordinates changed their barriers by about 20% of their mean, and lowered 5 by over 0.1 eV. In a small cell, VASP's HSE06 repeated 172 sums of the two relaxation energies to 0.3% of their mean in the wider gaps, and to 0.5% in the narrower. In one more it ended in another electronic state, and was 55% higher. A barrier that rests on an extended curve is rough. Searching 61 defects again, with three times the random moves, found a lower state at 7 of their 183 stable charges (4%).", "definitions": "Q is the mass-weighted distance along the straight line from the higher charge's minimum (x = 0) to the lower's (x = 1). A charge's relaxation energy is its energy at the other's structure above its own minimum. Its phonon energy is from the cell's curvature along Q about that minimum, and its Huang–Rhys factor counts the phonons in its relaxation. A barrier on the curves is the least classical energy at which the two states meet, with the carrier at its band's edge. Tunnelling or a crossing off the line can make a real activation energy far lower, and a repulsive centre's field adds to it. Marcus's is (released − λ)²/4λ, for the mean relaxation energy λ, where the two are within twofold. A capture is inverted if it releases more than the final charge's relaxation energy. Light's energies are vertical ones, between the level and that band's edge. They're given where they lie in the gap and both charges keep the carrier on the defect, and don't show that it glows. A width is at half height, for a Gaussian. It takes one vibration along the line for all those in the cell, and so is narrower than they would give wherever soft and stiff ones both take part. A cross-section is for direct capture by many phonons alone, into one final structure, and is the coefficient over √(3kT/m), with the density-of-states mass. It leaves out capture through excited or hydrogen-like states, other vibrations, Auger capture and light, so a real one can be far larger. The carrier is taken to be in its band, though many oxides trap holes by themselves. A host's atom between the sites, with an empty site beside it, has sometimes just swung aside by about 1 Å, with its bonds whole. A small v is a vacancy.", "band_gap_eV": {"HSE06": 3.14, "DD-r²SCAN": 3.5, "HISS": 3.68, "r²SCAN": 2.61}, "level_above_valence_band_eV": {"HSE06": 1.66, "DD-r²SCAN": 1.81, "HISS": 1.98, "r²SCAN": 1.29}, "distance_between_the_minima_u½Å": {"HSE06": 1.54, "DD-r²SCAN": 1.66, "HISS": 1.68, "r²SCAN": 1.6}, "longest_move_of_an_atom_Å": {"HSE06": 0.24, "DD-r²SCAN": 0.27, "HISS": 0.27, "r²SCAN": 0.26}, "part_of_each_relaxation_energy_from_ions_beyond_the_cell_eV": 0.09, "states": [{"charge": 1, "net_spin_μB": 1, "structure_in_HSE06": "One S lies on a 4-fold site of C, with 4 Si at 2.16 to 2.44 Å. A 4-fold site of C is empty, 3.00 Å from the S. Of the host's other atoms, these have drawn together: Si–Si from 3.08 to 2.32 Å.", "relaxation_energy_eV": {"HSE06": 0.51, "DD-r²SCAN": 0.54, "HISS": 0.6, "r²SCAN": 0.48}, "phonon_energy_meV": {"HSE06": 38, "DD-r²SCAN": 38, "HISS": 39, "r²SCAN": 37}, "Huang_Rhys_factor": {"HSE06": 12.0, "DD-r²SCAN": 13.0, "HISS": 14.0, "r²SCAN": 11.0}}, {"charge": 0, "net_spin_μB": 0, "structure_in_HSE06": "One S lies on a 4-fold site of C, with 4 Si at 2.16 to 2.44 Å. A 4-fold site of C is empty, 2.99 Å from the S. Of the host's other atoms, these have drawn together: Si–Si from 3.08 to 2.28 Å, Si–Si from 3.08 to 2.47 Å and Si–Si from 3.08 to 2.43 Å.", "relaxation_energy_eV": {"HSE06": 0.54, "DD-r²SCAN": 0.59, "HISS": 0.63, "r²SCAN": 0.54}, "phonon_energy_meV": {"HSE06": 44, "DD-r²SCAN": 43, "HISS": 44, "r²SCAN": 42}, "Huang_Rhys_factor": {"HSE06": 11.0, "DD-r²SCAN": 12.0, "HISS": 13.0, "r²SCAN": 11.0}}], "electron_capture": {"reaction": "S_C–v_C(+1) + e⁻ → S_C–v_C(0)", "centre": "attractive", "energy_released_eV": {"HSE06": 1.48, "DD-r²SCAN": 1.69, "HISS": 1.7, "r²SCAN": 1.32}, "Marcus's_barrier_eV": {"HSE06": 0.43, "DD-r²SCAN": 0.55, "HISS": 0.48, "r²SCAN": 0.32}, "emitted_light_eV": {"HSE06": 0.94, "DD-r²SCAN": 1.09, "HISS": 1.07, "r²SCAN": 0.78}, "its_width_at_0_K_eV": {"HSE06": 0.39, "DD-r²SCAN": 0.39, "HISS": 0.4, "r²SCAN": 0.38}, "absorbed_light_that_frees_the_carrier_eV": {"HSE06": 1.99, "DD-r²SCAN": 2.23, "HISS": 2.3, "r²SCAN": 1.8}, "doubts_on_the_cross_section": "An attractive centre often captures much faster through its hydrogen-like states.", "direct_multiphonon_cross_section_at_300_K_cm²": {"HSE06": 1.8e-17, "DD-r²SCAN": 1.8e-18, "HISS": 3.7e-18, "r²SCAN": 1.8e-16}, "its_range_among_the_hybrids_in_decades": 1.0, "in_HSE06": {"coupling_eV_per_u½Å": 0.048, "coupling_taken_at": "S_C–v_C(0)", "Sommerfeld_factor_at_300_K": 9.5, "coefficient_at_300_K_cm³_per_s": 3.6e-10, "cross_section_cm²": {"150 K": 1.4e-17, "450 K": 3.5e-17}, "its_activation_energy_near_300_K_eV": 0.03}}, "hole_capture": {"reaction": "S_C–v_C(0) + h⁺ → S_C–v_C(+1)", "centre": "neutral", "energy_released_eV": {"HSE06": 1.66, "DD-r²SCAN": 1.81, "HISS": 1.98, "r²SCAN": 1.29}, "Marcus's_barrier_eV": {"HSE06": 0.61, "DD-r²SCAN": 0.68, "HISS": 0.76, "r²SCAN": 0.29}, "emitted_light_eV": {"HSE06": 1.15, "DD-r²SCAN": 1.27, "HISS": 1.39, "r²SCAN": 0.8}, "its_width_at_0_K_eV": {"HSE06": 0.37, "DD-r²SCAN": 0.37, "HISS": 0.39, "r²SCAN": 0.35}, "absorbed_light_that_frees_the_carrier_eV": {"HSE06": 2.2, "DD-r²SCAN": 2.41, "HISS": 2.61, "r²SCAN": 1.83}, "doubts_on_the_cross_section": "In HSE06 the capture releases over three times its relaxation energy, where one vibration gives far too little, and other routes usually take over.", "direct_multiphonon_cross_section_at_300_K_cm²": {"HSE06": 3.6e-20, "DD-r²SCAN": 3.3e-21, "HISS": 6.6e-22, "r²SCAN": 9.3e-18}, "its_range_among_the_hybrids_in_decades": 1.7, "in_HSE06": {"coupling_eV_per_u½Å": 0.048, "coupling_taken_at": "S_C–v_C(+1)", "Sommerfeld_factor_at_300_K": 1.0, "coefficient_at_300_K_cm³_per_s": 3.3e-13, "cross_section_cm²": {"150 K": 2.5e-20, "450 K": 7.5e-20}, "its_activation_energy_near_300_K_eV": 0.03}}, "agreement_between_methods": {"the_level_lies": {"in the gap's upper half": "HSE06, DD-r²SCAN and HISS", "in the gap's lower half": "r²SCAN"}, "the_lower_barrier_on_the_curves_is": {"the electron's": "HSE06, DD-r²SCAN, HISS and r²SCAN"}, "the_electron's_capture_is": {"inverted": "HSE06, DD-r²SCAN, HISS and r²SCAN"}, "the_hole's_capture_is": {"inverted": "HSE06, DD-r²SCAN, HISS and r²SCAN"}, "range_of_λ_among_the_hybrids_as_percent_of_its_mean": 15}, "atoms_in_HSE06": {"orbital_that_takes_the_carrier": "By Löwdin's projections at x = 0.5 and one k-point, which can make like atoms differ, it has 23% on Si2 (mostly p), 21% on Si3 (mostly p), 9% on Si1 (mostly p), 7% on C1 (mostly p) and 7% on C2 (mostly p), and 6% on the half of the atoms that is furthest from the defect.", "bonds_and_near_distances_that_change_most_Å_from_+1_to_0": ["Si2–Si1 2.696 → 2.435", "Si3–Si1 2.690 → 2.469", "C1–Si1 2.004 → 2.185", "C2–Si1 2.014 → 2.169", "Si4–Si2 3.280 → 3.224", "Si4–Si3 3.282 → 3.228", "Si4–Si1 2.323 → 2.280", "C3–Si2 1.901 → 1.942"], "shortest_distances_between_a_vacancy's_neighbours_Å": ["Si–Si 2.32 → 2.28 (3.08 in the perfect crystal)", "Si–Si 2.70 → 2.43 (3.08 in the perfect crystal)", "Si–Si 2.69 → 2.47 (3.08 in the perfect crystal)", "Si–Si 3.18 → 3.19 (3.08 in the perfect crystal)", "Si–Si 3.28 → 3.22 (3.08 in the perfect crystal)", "Si–Si 3.28 → 3.23 (3.08 in the perfect crystal)"], "columns": "atom | place at x = 0, in Å from the defect's middle | move to x = 1, in Å | moments at x = 0 and 1, in μB", "nearest_atoms": ["S1 | 0.74 1.30 0.00 | 0.00 0.00 0.00 | 0.00 0.00", "Si1 | -1.06 -0.24 0.57 | 0.12 -0.18 -0.11 | 0.12 0.00", "Si2 | 0.86 -2.14 0.67 | -0.04 0.05 0.05 | 0.21 0.00", "Si3 | -0.73 -1.21 -1.92 | -0.05 0.04 0.03 | 0.18 0.00", "Si4 | -2.42 -2.11 0.74 | 0.01 -0.03 -0.02 | 0.03 0.00", "Si5 | 2.55 0.37 0.71 | -0.01 0.00 0.00 | 0.01 0.00", "Si6 | 0.81 1.38 -2.17 | -0.01 0.00 0.00 | 0.01 0.00", "Si7 | 0.80 3.36 0.70 | 0.00 -0.01 0.00 | 0.00 0.00", "C1 | -2.27 1.24 -0.03 | 0.01 0.01 -0.01 | 0.04 0.00", "C2 | -0.75 0.36 2.47 | 0.01 -0.01 0.00 | 0.04 0.00", "C3 | 0.79 -3.92 0.01 | -0.01 0.02 0.01 | 0.01 0.00"]}, "curves_in_HSE06": {"columns": "x | Q in u½Å | the cell's energy in eV above its own minimum, of S_C–v_C(+1) | of S_C–v_C(0). Brackets mark a point that the curve leaves out, as one charge's electrons are changing their state there or before it, and a dash one that wasn't obtained.", "points": ["-2.42 | -3.73 | 2.609 | (4.096)", "-1.80 | -2.78 | 1.411 | (2.853)", "-1.19 | -1.84 | 0.606 | 1.855", "-0.58 | -0.89 | 0.141 | 1.038", "0.00 | 0.00 | 0.000 | 0.454", "0.25 | 0.39 | 0.026 | 0.266", "0.50 | 0.77 | 0.105 | 0.123", "0.75 | 1.16 | 0.236 | 0.032", "1.00 | 1.54 | 0.420 | 0.000", "1.53 | 2.35 | 0.974 | 0.164", "1.99 | 3.07 | 1.662 | 0.630", "2.43 | 3.76 | (2.565) | 1.425", "2.88 | 4.44 | – | 2.621"]}, "host_crystal": {"primitive_cell_Å": ["3.0779 0.0000 0.0000", "-1.5390 2.6655 0.0000", "0.0000 0.0000 10.0772"], "supercell_matrix": [[0, 4, 0], [2, -1, -1], [-5, -2, 0]], "nearest_image_Å": 12.3, "means_over_directions_in_r²SCAN": {"optical_permittivity": 6.64, "static_permittivity": 10.0, "mean_longitudinal_optical_phonon_meV": 121}, "masses_of_one_band_and_valley_in_HSE06": {"electron": {"density_of_states": 0.35, "harmonic_mean": 0.34}, "hole": {"density_of_states": 1.6, "harmonic_mean": 0.68}}}, "run_times": ["HSE06 relaxation and search for lower electronic states in our DFT code, 3 runs (159 atoms): 20 to 25 s each on one H100.", "HSE06 in our DFT code: both charges' relaxations, the points of both curves, and the searches for lower electronic states (159 atoms): 155 s on one H100.", "HSE06 relaxation of the perfect supercell, and band edges in the primitive cell, in our DFT code (160 atoms): 12 s on one H200.", "HSE06 electron–phonon couplings with the band edges in our DFT code (159 atoms): 105 s on one H100.", "DD-r²SCAN in our DFT code: both charges' relaxations, the points of both curves, and the searches for lower electronic states (159 atoms): 215 s on one H100.", "DD-r²SCAN relaxation of the perfect supercell, and band edges in the primitive cell, in our DFT code (160 atoms): 15 s on one H100.", "HISS in our DFT code: both charges' relaxations, the points of both curves, and the searches for lower electronic states (159 atoms): 197 s on one H100.", "HISS relaxation of the perfect supercell, and band edges in the primitive cell, in our DFT code (160 atoms): 33 s on one H200.", "r²SCAN in our DFT code: both charges' relaxations, the points of both curves, and the searches for lower electronic states (159 atoms): 763 s on 32 vCPUs (AMD EPYC 9755).", "r²SCAN relaxation of the perfect supercell, and band edges in the primitive cell, in our DFT code (160 atoms): 17 s on 32 vCPUs (AMD EPYC)."]}